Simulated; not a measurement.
{"formula": "Ca2Mg2GeSi", "space_group": "P4mm", "property": "point defect", "of": {"defect": "Li on Mg's site"}, "method": {"name": "HSE06 supercell at one k-point, with the atoms held where r²SCAN left them after a search in PBEsol, and corrected for its size", "program": "VASP 6.6.1, with our DFT code for the band gap and the permittivities, and pydefect 0.10.1 for the correction"}, "notes": ["Only the nearest neighbours are listed, so longer bonds may be left out.", "A shallow level's depth isn't the hybrid's own, since the model takes its mass and permittivity from the study in r²SCAN."], "caution": "Some of these results are doubtful; see the notes after them.", "structure": {"cell": {"a": 4.391, "c": 7.295}, "sites": [["Ca", "1a", 0, 0, 0], ["Ca", "1b", 0.5, 0.5, 0.3086], ["Mg", "2c", 0.5, 0, 0.6554], ["Ge", "1a", 0, 0, 0.4214], ["Si", "1b", 0.5, 0.5, 0.8853]], "relaxed_in": "r²SCAN", "starting_structure": "a calculated one from the Open Quantum Materials Database"}, "values": {"host_band_gap_eV": 0.5, "stable_charges": [0, -1], "transition_levels": [{"charges": "0/-1", "above_valence_band_eV": 0.01, "below_conduction_band_eV": 0.48, "kind": "shallow acceptor"}]}, "ground_state": {"method": "r²SCAN", "program": "our DFT code", "energy_above_hull_meV_per_atom": 24, "magnetic_order": "none"}, "notes_on_the_results": {"notes": ["Charges from +1 to −1 were calculated, in a supercell of 48 atoms whose images lie 11.4 Å apart. There, at one mean-value k-point, away from Γ, VASP relaxed seven defect structures with PBEsol, and then, with r²SCAN, the best at each charge that the defect held. A relaxation stops, often at its first step in the second functional, once it is predicted to gain under 4 meV more in the first or 8 meV in the second, and that gain is counted. One that runs out of steps may have up to 50 meV left. The size correction (after Kumagai and Oba) uses a static permittivity of 23 to 27 by axis, from our DFT code's perturbation theory with r²SCAN. That functional gives this crystal a direct gap of only 0.32 eV, so the permittivity is a rough one, from a coarse k-mesh that avoids the points of high symmetry.", "VASP then ran HSE06 on two of the defect's structures and on the perfect cell, with the atoms held. Those are the states that were stable in r²SCAN or might become so, and the hybrid hasn't tested any other charge. The valence-band top is the perfect cell's highest level, moved by r²SCAN's step from its k-point to the true top, and the gap of 0.5 eV is HSE06's by our DFT code.", "As the Fermi level rises through the gap, the defect's charge goes from 0 to −1. (0/−1) is shallow: no deeper state of its hole was found, and a hydrogen-like model with a calculated band mass of 0.52 free-electron masses binds it by roughly 0.011 eV. No positive state was found to be stable in the gap.", "Counting from the valence-band top, the study from r²SCAN's energies, in the same gap, has (0/−1) shallow, about 0.011 eV from the valence-band top by a hydrogen-like model.", "At a charge of −1, it has 2 Si at 2.76 to 2.79 Å, 2 Ge at 2.80 Å, 4 Mg at 3.05 to 3.08 Å and 4 Ca at 3.27 to 3.31 Å, where Mg had 2 Si at 2.76 Å, 2 Ge at 2.78 Å, 4 Mg at 3.10 Å and 4 Ca at 3.34 Å.", "In HSE06 some of the charge is in a band at a charge of 0, so that state is left out.", "These further numbers aren't settled. A state at a charge of 0 isn't counted, since some of the charge is in a band. If it is counted, then by HSE06's own states, at 0 and −1, (0/−1) lies 0.35 eV inside the valence band. The energy of so spread a hole depends on the cell. At its one k-point, the perfect crystal's highest filled level lies 0.60 eV below the valence-band top, and the hole gains up to 0.12 eV by exchange with itself.", "The remaining notes are on the crystal's structure and ground state.", "In r²SCAN, a gap as narrow as this crystal's is often half the real one, or less."], "on_the_method": {"known_error": "Only two deep acceptors' levels were checked, which were 0.06 and 0.13 eV deeper than measured."}}, "run_times": {"this_property": ["Our DFT code, r²SCAN single point (6 atoms, 64 k-points): 7 s on 4 vCPUs (Intel Xeon).", "Our DFT code, HSE06 single point with band energies, 6 runs (6 atoms, 108 k-points): from 31 s (bands at 4 k-points) to 97 s (bands at 6 k-points) on 16 vCPUs, summing to 6.1 min.", "Our DFT code, r²SCAN single point with band energies (6 atoms, 128 k-points, bands at 4 k-points): 9 s on 4 vCPUs (Intel Xeon).", "Our DFT code, r²SCAN DFPT permittivity and Born charges with their ground state (6 atoms, 75 k-points): 3.2 min on 4 vCPUs (Intel Xeon).", "Our DFT code, r²SCAN DFPT Γ-point phonons with their ground state (6 atoms, 75 k-points): 10 min on 4 vCPUs (Intel Xeon).", "pydefect, finite-size charge corrections, 7 runs: 2 s each on 4 vCPUs (AMD EPYC), summing to 14 s.", "Its runs, timed or not, include those on the perfect crystal, and the semilocal search for the defect's structures."]}}